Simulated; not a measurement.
{"formula": "RbAgHCl3", "space_group": "C2/m", "property": "orbital make-up of the electronic states", "method": {"name": "r²SCAN+rVV10, with Löwdin's projections of the states", "program": "our DFT code", "known_error": "In our tests on 61 crystals, our DFT code and VASP agreed within 0.05 eV on a centre and 1 point on a share nine times in ten, but another choice of orbitals often changes a share by 10 to 60% of itself, and typically moves a centre by 0.1 eV, or by 0.3 for an early metal's d and 0.7 for a metal's p."}, "notes": ["Our DFT code projects the states on free atoms' orbitals, made orthogonal by Löwdin's method, and our own script averages over energy, so counts and shares are approximate.", "A shell's centre is the mean energy of the middle 80% of its filled states, over all its element's atoms, and its marks are the means around their 10% and 90% points. Its count includes its share of the bonds, so a formally empty shell has one too.", "Energies are from the valence-band top, and states are counted down to −12 eV, or −17 for Rb 4p and Cl 3p. A shell may have gaps between its marks, so its centre is a mean and needn't be a level. Weight in a distant band can pull a mark far out, and the centre too.", "The shares of the highest filled and the lowest empty state are means over any states that are degenerate with them. Those within 0.3 eV can differ, since a flatter band nearby can outweigh that state.", "These states are calculated without spin–orbit coupling, which would split Rb 4p.", "The remaining notes are on the crystal's structure and ground state.", "r²SCAN+rVV10 puts Cu's and Ag's filled d levels too high, so such a compound's gap is typically 1 to 2 eV too narrow, and can close."], "caution": "Some of these results are doubtful; see the notes after them.", "structure": {"cell": {"a": 11.515, "b": 7.235, "c": 7.954, "beta": 112.67}, "sites": [["Rb", "4i", 0.1975, 0, 0.673], ["Ag", "4g", 0, 0.2126, 0], ["H", "4i", 0.3993, 0, 0.2289], ["Cl", "4i", 0.2762, 0, 0.1449], ["Cl", "8j", 0.0538, 0.2509, 0.3131]], "relaxed_in": "r²SCAN+rVV10", "starting_structure": "a calculated one from the Alexandria database"}, "values": {"filled_shells": {"Rb 4p": {"electrons_per_atom": 6.0, "centre_eV": -9.39, "lower_mark_eV": -9.5, "upper_mark_eV": -9.3}, "Ag 4d": {"electrons_per_atom": 9.8, "centre_eV": -2.4, "lower_mark_eV": -3.8, "upper_mark_eV": -0.8}, "H 1s": {"electrons_per_atom": 0.4, "centre_eV": -6.34, "lower_mark_eV": -6.4, "upper_mark_eV": -4.8}, "Cl 3p": {"electrons_per_atom": 5.6, "centre_eV": -2.26, "lower_mark_eV": -4.9, "upper_mark_eV": -0.7}}, "shares_within_0.3_eV_of_the_valence_band_top_percent": {"Cl 3p": 55, "Ag 4d": 35, "the rest": 10}, "shares_within_0.3_eV_of_the_conduction_band_bottom_percent": {"Cl 3p": 19, "Ag 4d": 8, "H 1s": 5, "the rest": 68}, "shares_of_the_highest_filled_state_percent": {"Cl 3p": 48, "Ag 4d": 40, "the rest": 12}, "shares_of_the_lowest_empty_state_percent": {"Cl 3p": 16, "Ag 4d": 8, "H 1s": 4, "the rest": 72}}, "ground_state": {"method": "r²SCAN+rVV10", "program": "our DFT code", "energy_above_hull_meV_per_atom": 89, "magnetic_order": "none"}, "notes_on_the_results": {"notes": ["The highest energy at which Rb 4p holds most of the states is −9.28 eV, and the next band begins 2.85 eV above that.", "The rest of the states lies in shells that aren't named, such as most elements' outer s, or in no orbital, as between the atoms. At the conduction-band bottom it is so large that the named shells are a poor description. Most metals' empty p shells aren't projected on, so their neighbours' counts and shares take in part of that weight."]}, "run_times": {"this_property": ["Our DFT code, r²SCAN+rVV10 single point with density of states (12 atoms, 100 k-points, 800-point k-mesh for the density of states): 51 s on 16 vCPUs (Intel Xeon)."]}}